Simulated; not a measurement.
{"formula": "MgIn4S7", "space_group": "P-3m1", "property": "spin–orbit splittings at the band edges", "method": {"name": "r²SCAN with spin–orbit coupling", "program": "dft", "known_error": "In our tests on 11 semiconductors with no atom heavier than tellurium, r²SCAN's split-off energies were typically 5% under the measured ones (in Carrier and Wei, arXiv:cond-mat/0403409), while its gaps are usually too narrow, and its spin splittings have had only one test against measurement (Sakano et al., arXiv:1205.3005)."}, "notes": ["The bands, and so the gap, were made self-consistent with spin–orbit coupling, with no atom moved.", "The crystal has an inversion, which with time reversal keeps every level twofold, so no band's spins are split.", "Coordinates of k are in the reciprocal axes of the conventional cell.", "The remaining notes are on the crystal's structure and ground state.", "The gap in r²SCAN+rVV10 is typically 20 to 30% too narrow, by our tests."], "values": {"r²SCAN_gap_without_the_coupling_eV": 1.23, "r²SCAN_gap_with_the_coupling_eV": 1.23, "valence_top_at": "near k = (0.06, 0.07, 0.03)", "conduction_bottom_at": "M", "valence_spin_splitting_meV": 0, "valence_spin_splitting_coefficient_α_eV_Å": 0, "conduction_spin_splitting_meV": 0, "conduction_spin_splitting_coefficient_α_eV_Å": 0}, "structure": {"cell": {"a": 3.783, "c": 20.984}, "sites": [["Mg", "1a", 0, 0, 0], ["In", "2d", "1/3", "2/3", 0.1555], ["In", "2d", "1/3", "2/3", 0.4152], ["S", "1b", 0, 0, 0.5], ["S", "2c", 0, 0, 0.214], ["S", "2d", "1/3", "2/3", 0.6435], ["S", "2d", "1/3", "2/3", 0.9305]], "relaxed_in": "r²SCAN+rVV10", "starting_structure": "a calculated one from the Alexandria database"}, "ground_state": {"method": "r²SCAN+rVV10", "program": "dft", "energy_above_hull_meV_per_atom": 48, "magnetic_order": "none"}, "notes_on_the_results": {"notes": ["Without the coupling, neither edge is a threefold level that lies clear of the other bands, so no split-off energy is given."]}, "run_times": {"this_property": ["r²SCAN single point, 2 runs (12 atoms): 8 s (36 k-points) and 14 s (200 k-points) on 4 vCPUs (AMD EPYC).", "r²SCAN single point with band energies, 3 runs (12 atoms, 36 k-points): from 10 s (bands at 15 k-points) to 13 s (bands at 43 k-points) on 4 vCPUs (AMD EPYC), summing to 35 s.", "r²SCAN+SOC single point with band energies (12 atoms, 36 k-points, with a search for the band edges over many further k-points): 16 s on 16 vCPUs (AMD EPYC).", "Together these used 8.1 vCPU-minutes."]}}